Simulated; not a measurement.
{"step": "Si3H8* → SiH3SiHSiH3* + H*", "face": "CsCl-type RuSi(110)", "about": "Part of a network of reactions for the thermal atomic layer deposition of RuSi on itself. The slab was cut from the crystal at rev-vdW-DF2's lattice (a = 2.931 Å), and is 6.3 Å thick, with its lowest 50% of atoms held and Ru and Si outermost. In rev-vdW-DF2 it had the lowest surface energy of 8 endings of 5 low-index faces that aren't polar, each in its smallest cell, at chemical potentials midway between those of the film's equilibria with its two neighbouring solids. In rev-vdW-DF2's tests of this slab with Cl, CO and an adatom, a finer k-mesh than the energies' moved an energy of adsorption by up to 0.03 eV (1.5%), a wider cell (where the site was the same) by 0.02 eV (1.1%), and more held layers by 0.04 eV (2.2%), where the percentages are of those energies' mean size. The film is taken to be this form of the crystal, though it may grow in another, or be amorphous.", "method": "Plane-wave PAW DFT in our DFT code. rev-vdW-DF2 made the structures and vibrations, from starts that learned potentials proposed, and r²SCAN+rVV10, optB88-vdW and RPBE are single points on those structures. optB88-vdW is close kin to rev-vdW-DF2, so their agreement shows little, and RPBE has no dispersion, so it binds large fragments too weakly. A star marks what is adsorbed. Each fragment is alone in its cell on a clean face, where a film that grows is crowded and rough. Energies are electronic, with no zero-point energy unless they say so. The slab is Ru32Si32, with its lowest 32 atoms held, in a cell of 0.97 nm² by 25 Å, with a dipole correction. Its k-mesh is 2×2 shifted for structures and 3×3 for energies, which are extrapolated from a Gaussian smearing of 0.2 eV. Each energy had a search for lower electronic states. rev-vdW-DF2's also tested for a magnet, and the other methods have spin only where it found one. Wavenumbers are with the slab held still, so by the reduced mass the stretch of a bond to one of its atoms is too low, by up to about half where that atom is much the lighter. Reactants and products are each at their lowest found, and apart, from runs that aren't among those timed here. For a metal complex that any cycle doses, a whole silane, H2, O2, O3 and N2O, that is only among the forms in which it lands from the gas. Free molecules and solids were relaxed in rev-vdW-DF2 too, in cells and meshes of their own, and each method has one cutoff for them and the slab. Atoms count as bonded within 1.22 times the sum of their covalent radii plus 0.1 Å, and hollows of different stacking aren't told apart.", "search": "The learned potential PET-MAD began 18 scans and 40 guesses with the bonds half made, and refined the lowest, which it also tried at 24 other places. Another learned potential climbed from 32 copies of the lowest tops. A second search began from a low pose of Si3H8* that DFT had relaxed. DFT tried 5 of the lowest paths, and a lower one may exist. Moves between sites and conformers are taken to be faster than the step. One calculator jumped between all these structures, which is the likely cause of any warning on its trajectory's energy.", "known_errors": ["Against 15 barriers of small molecules on Ru, Rh, Ir and NiAl, derived from measurements (three are those of functionals that match molecular beams, one of them RPBE), the mean absolute error was 0.41 eV (46% of the mean size) in rev-vdW-DF2, 0.50 (55%) in r²SCAN+rVV10, 0.35 (39%) in optB88-vdW and 0.16 (18%) in RPBE. On average rev-vdW-DF2 put the 7 from the gas 0.56 eV (77%) too low, the 5 splittings on the surface 0.29 eV (31%) too low and the 3 recombinations 0.28 eV (22%) too high. In rev-vdW-DF2, 29 differences between them of over 0.2 eV (0.87 on average) were 58% off, and 86% had the right sign. So rev-vdW-DF2 missed our pass mark (0.2 eV and 25%, with differences under 50% off and 85% right in sign). RPBE met it. Trends between faces are barely tested. No measured case had a halogen, a precursor or a large ligand, or was on Mo or a silicide.", "A random 162 steps were searched again on PET-MAD alone, about three times as hard and from another seed. In rev-vdW-DF2 its top was over 0.1 eV lower (about 14% of a typical barrier) in 24, and that much higher in 11. Only 10 of the lower ones were converged saddles that lead to the products, and those were at most 0.5 eV lower.", "As a test of the program alone, VASP made r²SCAN+rVV10 single points on the same structures for 1099 steps of smaller fragments without spin. Its barriers differed from our DFT code's by a mean 0.004 eV (0.6% of their mean size), and by at most 0.03."], "outcome": "The top is a saddle that was converged on DFT's forces, with a negative curvature along its mode. DFT relaxations from its two sides gave the structures before and after it. Those could stop at 0.05 eV/Å, so either may be a shelf and no true minimum.", "top_above_the_reactants_eV": {"rev-vdW-DF2": 0.67, "r²SCAN+rVV10": 0.69, "optB88-vdW": 0.6, "RPBE": 0.7, "range": "0.10 eV, 15% of their mean size (0.09 eV without RPBE)"}, "top_above_the_free_molecule_eV": {"rev-vdW-DF2": -3.2, "r²SCAN+rVV10": -3.55, "optB88-vdW": -2.88, "RPBE": -1.65, "range": "1.90 eV, 67% of their mean size (0.67 eV without RPBE)", "signs": "agree"}, "rates": {"about": "By transition-state theory, at kT/h over the highest in free energy of the top and the two sides, with no tunnelling, diffusion or count of equivalent paths. Where two fragments meet, a constant is per site, and is to be multiplied by both coverages. The adsorbate's atoms vibrate harmonically on a rigid slab, with imaginary modes and those under 50 cm⁻¹ raised to that, which understates the entropy of what is loosely bound.", "°C": [200, 300, 400], "forward": {"rev-vdW-DF2_zero_point_change_to_the_top_eV": -0.04, "rev-vdW-DF2_prefactor_over_the_top_at_300_°C_per_s": "1.6e+12", "log10_rate_constant_per_s": {"rev-vdW-DF2": [5.5, 6.7, 7.5], "r²SCAN+rVV10": [5.3, 6.5, 7.4], "optB88-vdW": [6.2, 7.2, 8.0], "RPBE": [5.1, 6.4, 7.3], "range": [1.1, 0.8, 0.7], "range_without_RPBE": [0.9, 0.7, 0.6]}}, "backward": {"rev-vdW-DF2_zero_point_change_to_the_top_eV": 0.11, "rev-vdW-DF2_prefactor_over_the_top_at_300_°C_per_s": "1.2e+12", "log10_rate_constant_per_s": {"rev-vdW-DF2": [7.6, 8.4, 8.8], "r²SCAN+rVV10": [7.1, 7.9, 8.5], "optB88-vdW": [9.8, 10.2, 10.4], "RPBE": [7.7, 8.4, 8.9], "range": [2.7, 2.3, 1.9], "range_without_RPBE": [2.7, 2.3, 1.9]}}, "from_the_gas": {"about": "Of an ideal gas that is trapped at every collision, and then either leaves or takes this step, on 15 sites a nm².", "collisions_per_site_and_s_at_10_Pa": [8400.0, 7600.0, 7000.0], "log10_chance_per_collision": {"rev-vdW-DF2": [0.0, 0.0, 0.0], "r²SCAN+rVV10": [0.0, 0.0, 0.0], "optB88-vdW": [0.0, 0.0, 0.0], "RPBE": [0.0, 0.0, 0.0], "range": [0.0, 0.0, 0.0], "range_without_RPBE": [0.0, 0.0, 0.0]}}}, "in_rev-vdW-DF2": {"apart": {"Si3H8*": "Si to 2 Ru (×3); H to 1 Ru (×2)", "H*": "H to 1 Ru", "SiH3SiHSiH3*": "Si to 2 Ru and 1 Si (×2); H to 1 Ru (×3); Si to 2 Ru"}, "along_the_path": {"before": {"eV_against_the_top_on_the_structures_mesh": -0.68, "parting_Si5–H7_Å": 1.5, "bonded": "Si to 2 Ru (×3); H to 1 Ru (×2)"}, "top": {"eV_against_the_top_on_the_structures_mesh": 0.0, "parting_Si5–H7_Å": 2.23, "bonded": "Si to 2 Ru (×2); H to 1 Ru (×2); Si to 2 Ru and 2 Si; H to 1 Si"}, "after": {"eV_against_the_top_on_the_structures_mesh": -0.1, "parting_Si5–H7_Å": 2.88, "bonded": "Si to 2 Ru (×2); H to 1 Ru (×2); Si to 2 Ru and 2 Si; H to 1 Si"}}, "at_the_top": {"bonds_to_the_slab_Å": {"Si1–Ru(s)": [2.43, 2.53], "H4–Ru(s)": [1.74], "Si5–Ru(s)": [2.31, 2.32], "Si5–Si(s)": [2.6, 2.63], "H7–Si(s)": [1.56], "Si8–Ru(s)": [2.43, 2.53], "H9–Ru(s)": [1.74]}, "own_bonds_Å": {"Si1–H2": 1.5, "Si1–H3": 1.5, "Si1–H4": 1.69, "Si1–Si5": 2.88, "Si5–H6": 1.49, "Si5–Si8": 2.88, "Si8–H9": 1.69, "Si8–H10": 1.5, "Si8–H11": 1.5}, "bader_charge_e": 0.18, "bader_charges_e": {"Si1": 1.88, "Si5": 1.15, "Si8": 1.88}, "work_function_eV": {"clean": 5.14, "with_it": 4.81}, "d_band_centre_of_the_bonded_atoms_when_clean_eV": -1.33, "largest_move_of_a_slab_atom_Å": 0.78, "wavenumbers_cm-1": "121i 104 105 190 213 296 301 315 350 353 375 444 522 524 575 590 646 651 655 680 683 933 938 1186 1211 1548 1553 1757 2102 2104 2105 2106 2140", "structure_Å": "Si1 0.00 0.00 2.00; H2 -0.96 0.68 2.93; H3 1.02 -0.67 2.87; H4 -0.99 -1.34 1.70; Si5 1.82 2.22 1.77; H6 2.09 2.02 3.22; H7 0.07 3.47 2.31; Si8 3.31 4.68 2.00; H9 4.25 6.05 1.70; H10 2.34 5.35 2.93; H11 4.28 3.94 2.88; Ru(s) -0.80 -1.27 -0.03; Ru(s) 0.67 1.23 0.02; Si(s) -0.15 3.60 0.77; Si(s) 3.44 1.06 0.04; Ru(s) 2.39 3.62 0.02; Ru(s) 4.22 5.87 -0.03"}}, "doubts": ["Some of these results are doubtful; see the notes after them."], "notes_on_the_results": {"doubts": ["The top moves an atom of the slab by 0.78 Å, so it doesn't simply lie on the face as that was cut.", "On PET-MAD the molecule broke as it landed in 82 of 112 tries, so it probably also has a faster way to split than this one."]}, "run_times": ["a search for a fragment's poses with the learned potential PET-MAD (75 atoms): 944 s on 16 vCPUs (AMD EPYC).", "a search for a step's saddles with the learned potential PET-MAD, 2 runs (75 atoms): 596 to 781 s each on 16 vCPUs (AMD EPYC).", "rev-vdW-DF2 search for a saddle and its ends in our DFT code, with the learned potential PET-MAD choosing the steps, 2 runs (75 atoms): 609 to 1,663 s each on 16 vCPUs (AMD EPYC, Intel Xeon).", "rev-vdW-DF2 relaxation of a slab in our DFT code (64 atoms): 22 s on 16 vCPUs (AMD EPYC).", "rev-vdW-DF2 single point on a slab in our DFT code, with a search for lower electronic states, 3 runs (64 to 75 atoms): 13 to 335 s each on 16 vCPUs (AMD EPYC, Intel Xeon).", "r²SCAN+rVV10 single point on a slab in our DFT code, with a search for lower electronic states, 2 runs (64 to 75 atoms): 79 to 245 s each on 16 vCPUs (AMD EPYC, Intel Xeon).", "optB88-vdW single point on a slab in our DFT code, with a search for lower electronic states, 2 runs (64 to 75 atoms): 22 to 33 s each on 16 vCPUs (AMD EPYC).", "RPBE single point on a slab in our DFT code, with a search for lower electronic states, 2 runs (64 to 75 atoms): 19 to 35 s each on 16 vCPUs (AMD EPYC, Intel Xeon).", "searches for saddles and their ends with a learned potential, and not DFT (75 atoms): 18 s on one shared H100.", "rev-vdW-DF2 force constants of an adsorbate by finite differences in our DFT code, 2 runs (75 atoms): 263 to 283 s each on 16 vCPUs (AMD EPYC)."]}